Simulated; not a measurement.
{"formula": "HfIrPt", "space_group": "Cmcm", "property": "plasma frequency and Fermi velocity", "method": {"name": "r²SCAN", "program": "The DFT code and BoltzTraP2 26.3.1", "known_error": "In our tests on 28 metals, its plasma frequencies missed the measured ones by 13% in the median and were mostly too high, most of all in the magnets Fe and FeSn, at 1.7 and 2.6 times the measured."}, "notes": ["BoltzTraP2 interpolated the bands from 333 irreducible k-points. The sums over the Fermi surface are at 300 K, without spin–orbit coupling. The plasma frequency is Drude's, unscreened. All electrons are taken to have one mean free path λ, which isn't calculated. Correlations that make electrons heavier are left out."], "structure": {"cell": {"a": 4.387, "b": 8.403, "c": 5.47}, "sites": [["Hf", "4c", 0, 0.3039, 0.25], ["Ir", "4a", 0, 0, 0], ["Pt", "4c", 0, 0.6175, 0.25]], "relaxed_in": "r²SCAN", "starting_structure": "a calculated one from the Alexandria database"}, "values": {"plasma_frequency_eV": 4.78, "rms_fermi_velocity_1e5_m_per_s": 5.95, "resistivity_times_mean_free_path_1e-16_ohm_m2": 13.3, "lowest_plasma_frequency_eV": 4.54, "highest_plasma_frequency_eV": 5.17, "resistivity_times_mean_free_path_along_best_axis_1e-16_ohm_m2": 12.0, "resistivity_times_mean_free_path_along_worst_axis_1e-16_ohm_m2": 14.5}, "ground_state": {"method": "r²SCAN", "program": "dft", "energy_above_hull_meV_per_atom": 98, "magnetic_order": "none"}, "notes_on_the_results": {"notes": ["The plasma frequency is 5.17 eV along c, 4.60 along b and 4.54 along a, with a root mean square of 4.78. On their own k-mesh, these sums have 0.41 states per eV and atom at the Fermi level.", "The resistivity times λ is 12.0 × 10⁻¹⁶ Ω m² along c, 13.8 along b and 14.5 along a, with a harmonic mean of 13.3."]}, "run_times": {"this_property": ["r²SCAN single point with band energies (6 atoms, 480 k-points, bands at 136 k-points): 22 s on 4 vCPUs (Intel Xeon).", "r²SCAN single point with band energies, 2 runs (6 atoms, 480 k-points): 14 s (bands at 333 k-points) and 14 s (bands at 320 k-points) on 16 vCPUs (Intel Xeon).", "BoltzTraP2, band interpolation and Boltzmann transport, 2 runs (6 atoms, 4 bands): 5 s (333 irreducible k-points) and 6 s (136 irreducible k-points) on 4 vCPUs (AMD EPYC).", "Together these used 9.7 vCPU-minutes."]}}